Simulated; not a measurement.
{"formula": "Na2Al2O(BO3)2", "space_group": "P-31c", "property": "electric field gradients and quadrupole couplings", "method": {"name": "r²SCAN", "program": "dft", "known_error": "In our tests on 74 crystals, 83 quadrupole couplings of various elements lay typically 10% from the measured ones, and within 25% four times in five, though small ones can be far off."}, "notes": ["The gradients are for atoms at rest. Vzz is the tensor's principal value of largest size. A coupling is the size of eQVzz/h, for the isotope's tabulated quadrupole moment Q (Stone, IAEA, INDC(NDS)-0833, 2021). A site's number counts its element's sites in the structure's order.", "The remaining notes are on the crystal's structure and ground state.", "The gap in r²SCAN is typically 20 to 30% too narrow, by our tests."], "values": {"sites": {"Na1": {"Vzz_1e21_V_per_m2": -0.106, "asymmetry": 0.0, "isotope": "23Na", "quadrupole_coupling_size_MHz": 0.267, "highest_NQR_line_MHz": 0.134}, "Na2": {"Vzz_1e21_V_per_m2": -1.0, "asymmetry": 0.0, "isotope": "23Na", "quadrupole_coupling_size_MHz": 2.51, "highest_NQR_line_MHz": 1.26}, "Al": {"Vzz_1e21_V_per_m2": -0.4, "asymmetry": 0.0, "Vzz_axis": "along c (towards a neighbouring O)", "isotope": "27Al", "quadrupole_coupling_size_MHz": 1.43, "highest_NQR_line_MHz": 0.429}, "B": {"Vzz_1e21_V_per_m2": 2.67, "asymmetry": 0.0, "isotope": "11B", "quadrupole_coupling_size_MHz": 2.62, "highest_NQR_line_MHz": 1.31}, "O1": {"Vzz_1e21_V_per_m2": 2.78, "asymmetry": 0.0, "isotope": "17O", "quadrupole_coupling_size_MHz": 1.72, "highest_NQR_line_MHz": 0.516}, "O2": {"Vzz_1e21_V_per_m2": 6.57, "asymmetry": 0.75, "isotope": "17O", "quadrupole_coupling_size_MHz": 4.07, "highest_NQR_line_MHz": 1.12}}}, "structure": {"cell": {"a": 4.821, "c": 15.237}, "sites": [["Na", "2a", 0, 0, 0.25], ["Na", "2b", 0, 0, 0], ["Al", "4f", "1/3", "2/3", 0.1372], ["B", "4f", "1/3", "2/3", 0.6021], ["O", "2c", "1/3", "2/3", 0.25], ["O", "12i", 0.0394, 0.3923, 0.6022]], "relaxed_in": "r²SCAN", "starting_structure": "a measured one from the Crystallography Open Database"}, "ground_state": {"method": "r²SCAN", "program": "dft", "energy_above_hull_meV_per_atom": 12, "magnetic_order": "none"}, "notes_on_the_results": {"notes": ["By Löwdin's projections, Al's p orbital along the axis of Vzz holds 0.40 electrons, and the two across it 0.40 each on average. These counts move charge from anions to cations, so they compare only between sites with like neighbours, and to about 0.03 electron. In our tests an imbalance of under 0.2 electron followed the gradient poorly."]}, "run_times": {"this_property": ["r²SCAN single point with electric field gradients (26 atoms, 147 k-points): 12 s on 4 vCPUs (AMD EPYC).", "r²SCAN single point (26 atoms, 147 k-points): 30 s on 4 vCPUs (Intel Xeon).", "Together these used 2.8 vCPU-minutes."]}}